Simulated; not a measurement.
{"formula": "Pd4AgAu4", "space_group": "I4/mmm", "property": "orbital make-up of the electronic states", "method": {"name": "r²SCAN, with Löwdin's projections of the states", "program": "our DFT code", "known_error": "In our tests on 61 crystals, our DFT code and VASP agreed within 0.05 eV on a centre and 1 point on a share nine times in ten, but another choice of orbitals often changes a share by 10 to 60% of itself, and typically moves a centre by 0.1 eV, or by 0.3 for an early metal's d and 0.7 for a metal's p."}, "notes": ["Our DFT code projects the states on free atoms' orbitals, made orthogonal by Löwdin's method, and our own script averages over energy, so counts and shares are approximate.", "A shell's centre is the mean energy of the middle 80% of its filled states, over all its element's atoms, and its marks are the means around their 10% and 90% points. Its count includes its share of the bonds, so a formally empty shell has one too.", "Energies are from the Fermi level, and states are counted down to −12 eV. A shell may have gaps between its marks, so its centre is a mean and needn't be a level. Weight in a distant band can pull a mark far out, and the centre too.", "Densities of states are of both spins, and are converged to about 5%, except beside narrow peaks and in dips. Those at the Fermi level are averaged over about 0.1 eV, so beside a steep edge they take in its tail.", "The rest of the states lies in shells that aren't named, such as most elements' outer s, or in no orbital, as between the atoms. Most metals' empty p shells aren't projected on, so their neighbours' counts and shares take in part of that weight.", "These states are calculated without spin–orbit coupling, which would split Au 5d."], "structure": {"cell": {"a": 8.507, "c": 4.045}, "sites": [["Pd", "8i", 0.337, 0, 0], ["Ag", "2a", 0, 0, 0], ["Au", "8h", 0.3318, 0.3318, 0]], "relaxed_in": "r²SCAN", "starting_structure": "a calculated one from the Alexandria database"}, "values": {"filled_shells": {"Pd 4d": {"electrons_per_atom": 9.4, "centre_eV": -2.02, "lower_mark_eV": -4.5, "upper_mark_eV": -0.5}, "Ag 4d": {"electrons_per_atom": 9.8, "centre_eV": -4.26, "lower_mark_eV": -5.9, "upper_mark_eV": -2.3}, "Au 5d": {"electrons_per_atom": 9.7, "centre_eV": -4.0, "lower_mark_eV": -5.7, "upper_mark_eV": -1.6}}, "states_at_the_fermi_level_per_eV_per_atom": 0.46, "mean_states_per_eV_per_atom_in_ranges_from_the_fermi_level": {"−1.5 to 0 eV": 1.47, "−0.3 to 0 eV": 0.81, "0 to 0.3 eV": 0.31, "0 to 1.5 eV": 0.27}, "shares_at_the_fermi_level_percent": {"Pd 4d": 65, "Au 5d": 13, "Ag 4d": 1, "the rest": 22}, "states_at_the_fermi_level_per_eV_per_atom_of_its_element": {"Pd 4d": 0.67, "Ag 4d": 0.044, "Au 5d": 0.13}}, "ground_state": {"method": "r²SCAN", "program": "our DFT code", "energy_above_hull_meV_per_atom": 13, "magnetic_order": "none"}, "notes_on_the_results": {"notes": ["Within 1.5 eV of the Fermi level the density of states, per eV and atom and averaged over about 0.1 eV, is highest (2.01) at −0.80 eV. Within 1.5 eV of the Fermi level it is lowest (0.23) at +1.30 eV."]}, "run_times": {"this_property": ["Our DFT code, r²SCAN single point with density of states (9 atoms, 10×10×10 k-mesh, 18×18×18 k-mesh for the density of states): 32 s on 16 vCPUs (AMD EPYC)."]}}